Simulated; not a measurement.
{"formula": "Ca2MnAlSe5", "space_group": "Cmc2_1", "property": "magnetic ground state among collinear orders", "method": {"name": "r²SCAN", "program": "dft", "known_error": "On metals of V to Ni other than oxides and halides in our tests, it told rightly whether a magnet has a net moment or is an antiferromagnet in 82 of 96, made strong magnets' net moments 14% too large on average, and gave moments to 13 of 22 that have no magnetic order. Its competing phases and elements may have used any of our builds. Put on one zero, their energies agreed within 0.13 meV per atom in nine of ten, but about one magnetic run in fifty ended in another state."}, "notes": ["The moments are spins alone, and a site's is that within a sphere whose radius is about 0.4 of its atom's shortest bond.", "A label such as Se2 counts that element's sites, in the structure's order.", "The polarisation is averaged over about 0.1 eV.", "Without a U, r²SCAN can turn an insulating sulfide or selenide with moments into a metal, as r²SCAN did GaV₄S₈ in our tests, though most such metals had no gap in HSE06 either.", "r²SCAN can give a metal moments that are too large, or that the real one lacks, and can choose the wrong order."], "caution": "Some of these results are doubtful; see the notes after them.", "values": {"magnetic_order": "ferromagnetic", "kind_of_order_is_decided_in_this_method": true, "net_moment_μB_per_formula_unit": 4.0, "magnetisation_T": 0.22, "site_moments_μB": {"Mn": 4.01, "Se2": -0.11, "Se3": -0.11}, "spin_polarisation_at_fermi_level_percent": 100, "whole_band_gap_of_the_insulating_spin_eV": 1.84, "list_of_orders": [{"order": "parallel spins", "energy_meV_per_magnetic_atom": 0}, {"order": "spins opposed in none of the Mn–Mn pairs at 3.89 Å, none at 6.66 Å and half at 8.99 Å", "energy_meV_per_magnetic_atom": 11.4}, {"order": "spins opposed in none of the Mn–Mn pairs at 3.89 Å, half at 6.66 Å and none at 8.99 Å", "energy_meV_per_magnetic_atom": 26}, {"order": "spins opposed in none of the Mn–Mn pairs at 3.89 Å, none at 6.66 Å and all at 8.99 Å", "energy_meV_per_magnetic_atom": 31}, {"order": "spins opposed in all of the Mn–Mn pairs at 3.89 Å, half at 6.66 Å and half at 8.99 Å", "energy_meV_per_magnetic_atom": 35}]}, "structure": {"cell": {"a": 3.89, "b": 17.545, "c": 12.613}, "sites": [["Ca", "4a", 0, 0.0999, 0], ["Ca", "4a", 0, 0.1263, 0.3391], ["Mn", "4a", 0, 0.2238, 0.6092], ["Al", "4a", 0, 0.4284, 0.2123], ["Se", "4a", 0, 0.0581, 0.6011], ["Se", "4a", 0, 0.2704, 0.9708], ["Se", "4a", 0, 0.2938, 0.2447], ["Se", "4a", 0, 0.3673, 0.6599], ["Se", "4a", 0, 0.4924, 0.3751]], "relaxed_in": "r²SCAN", "starting_structure": "a calculated one from the Alexandria database"}, "ground_state": {"method": "r²SCAN", "program": "dft", "energy_above_hull_meV_per_atom": 70}, "notes_on_the_results": {"notes": ["By their coarse meshes of k-points, the list's energies can be several meV off.", "This is the lowest state found from eight collinear starts. The list's distances and energies, per Mn, are from rougher runs with fewer k-points, on the structure relaxed from parallel spins. With the two compared states relaxed and with the full k-points, the best other state of short period (spins opposed in none of the pairs at 3.89 Å, half at 6.66 Å and none at 8.99 Å) lies 22 meV per Mn higher. An order that turns over less often, as with two layers up and two down, or unevenly, as with one spin in four, lies closer to parallel spins, at +13.1 meV per Mn with the full k-points, but isn't counted as the best other state. The list leaves out further states, from +58 up.", "It is a half-metal, with its gap in the minority spin."]}}